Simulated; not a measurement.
{"formula": "LiVSi2O6", "space_group": "P2_1/c", "property": "Bader charges", "method": {"name": "r²SCAN+U (U = 1 eV on V), with Bader's analysis of the density", "program": "our DFT code", "known_error": "In our tests on over 100 crystals, our DFT code's and VASP's mean charges of an element differed by 0.01 e in the median, and by about 0.3 e at most, in perchlorates, where our DFT code's match a calculation with all the electrons."}, "notes": ["Sites are numbered by element in the order of the structure's list, and are given only where an element's atoms differ by 0.05 e or more.", "A Bader charge is not an oxidation state: in a salt it's usually smaller, and in an alloy it also counts how the atoms share the space.", "Our own script averages the atoms' charges, and gives any maximum of the density on a bond between two like atoms of a non-metal or metalloid to those atoms.", "The remaining notes are on the crystal's structure and ground state.", "In our tests on oxides, the gap in r²SCAN with a U missed measured ones by 0.5 eV on average, and was about as often too wide as too narrow.", "r²SCAN+U can choose the wrong magnetic order, or give one to a crystal that really has none."], "values": {"mean_charges_e": {"Li": 0.92, "V": 2.01, "Si": 3.34, "O": -1.6}, "charges_of_unlike_sites_e": {"O1": -1.7, "O2": -1.55, "O3": -1.56, "O4": -1.56, "O5": -1.54, "O6": -1.7}, "mean_basin_volumes_Å3": {"Li": 3.3, "V": 7.9, "Si": 2.7, "O": 14.4}}, "structure": {"cell": {"a": 9.31, "b": 8.609, "c": 5.281, "beta": 103.14}, "sites": [["Li", "4e", 0.2489, 0.0085, 0.0153], ["V", "4e", 0.2503, 0.6556, 0.018], ["Si", "4e", 0.0491, 0.16, 0.2652], ["Si", "4e", 0.4505, 0.1602, 0.7058], ["O", "4e", 0.1089, 0.2308, 0.0204], ["O", "4e", 0.1202, 0.5095, 0.8058], ["O", "4e", 0.1309, 0.6649, 0.3053], ["O", "4e", 0.369, 0.6632, 0.7268], ["O", "4e", 0.3736, 0.5037, 0.2341], ["O", "4e", 0.3954, 0.2215, 0.4068]], "relaxed_in": "r²SCAN+U (U = 1 eV on V)", "starting_structure": "a measured one from the Crystallography Open Database"}, "ground_state": {"method": "r²SCAN+U", "program": "our DFT code", "energy_above_hull_meV_per_atom": 0, "magnetic_order": "antiferromagnetic"}, "run_times": {"this_property": ["Our DFT code, r²SCAN+U single point with Bader charges (40 atoms, 112 k-points, spin-polarised): 2.1 min on 16 vCPUs (AMD EPYC)."]}}